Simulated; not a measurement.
{"formula": "BaMgBi3", "space_group": "Pbcm", "property": "electric field gradients and quadrupole couplings", "method": {"name": "r²SCAN+rVV10", "program": "dft", "known_error": "In our tests on 74 crystals, 83 quadrupole couplings of various elements lay typically 10% from the measured ones, and within 25% four times in five, though small ones can be far off."}, "notes": ["The gradients are for atoms at rest. Vzz is the tensor's principal value of largest size. A coupling is the size of eQVzz/h, for the isotope's tabulated quadrupole moment Q (Stone, IAEA, INDC(NDS)-0833, 2021, and for Bi arXiv:2503.19488). A site's number counts its element's sites in the structure's order. The gradients are calculated with harder PAW data than usual, which can change the gradients at elements other than Bi by about a tenth.", "Spin–orbit coupling is left out, which can move the gradients at and beside Bi. In our tests it moved some heavy elements' by next to nothing, and Bi's in Bi₂Se₃ by over half."], "caution": "Some of these results are doubtful; see the notes after them.", "values": {"sites": {"Ba": {"Vzz_1e21_V_per_m2": 2.36, "asymmetry": 0.13, "isotope": "137Ba", "quadrupole_coupling_size_MHz": 13.4, "highest_NQR_line_MHz": 6.74}, "Mg": {"Vzz_1e21_V_per_m2": 1.62, "asymmetry": 0.09, "isotope": "25Mg", "quadrupole_coupling_size_MHz": 7.78, "highest_NQR_line_MHz": 2.33}, "Bi1": {"Vzz_1e21_V_per_m2": -109, "asymmetry": 0.04, "Vzz_axis": "along a", "isotope": "209Bi", "quadrupole_coupling_size_MHz": 1116, "highest_NQR_line_MHz": 186}, "Bi2": {"Vzz_1e21_V_per_m2": 81.0, "asymmetry": 0.18, "Vzz_axis": "towards a neighbouring Bi", "isotope": "209Bi", "quadrupole_coupling_size_MHz": 827, "highest_NQR_line_MHz": 137}, "Bi3": {"Vzz_1e21_V_per_m2": -74.3, "asymmetry": 0.17, "Vzz_axis": "at 75° to its shortest bond (to Bi)", "isotope": "209Bi", "quadrupole_coupling_size_MHz": 758, "highest_NQR_line_MHz": 126}}}, "structure": {"cell": {"a": 15.088, "b": 6.541, "c": 6.753}, "sites": [["Ba", "4d", 0.1895, 0.0115, 0.25], ["Mg", "4c", 0.6016, 0.25, 0], ["Bi", "4c", 0.9951, 0.25, 0], ["Bi", "4d", 0.2802, 0.505, 0.25], ["Bi", "4d", 0.4318, 0.1927, 0.25]], "relaxed_in": "r²SCAN+rVV10", "starting_structure": "a calculated one from the Alexandria database"}, "ground_state": {"method": "r²SCAN+rVV10", "program": "dft", "energy_above_hull_meV_per_atom": 119, "magnetic_order": "none"}, "notes_on_the_results": {"notes": ["At Bi1, a coarser mesh of k-points changes the gradient by 5%.", "By Löwdin's projections, Bi1's p orbital along the axis of Vzz holds 1.42 electrons, and the two across it 0.96 each on average; Bi2's p orbital along the axis of Vzz holds 0.99 electrons, and the two across it 1.46 each on average; Bi3's p orbital along the axis of Vzz holds 1.49 electrons, and the two across it 1.08 each on average. These counts move charge from anions to cations, so they compare only between sites with like neighbours, and to about 0.03 electron. In our tests such counts followed large changes of a gradient, but not always those of about 10%.", "At Ba and Mg, a coarser mesh of k-points may change the gradient by up to a quarter, or by 0.04 × 10²¹ V/m² where it is small.", "The remaining notes are on the crystal's structure and ground state.", "Spin–orbit coupling takes the ground state's density of states at the Fermi level from 0.34 to 0.46 per eV per atom."]}, "run_times": {"this_property": ["r²SCAN+rVV10 single point with electric field gradients, 2 runs (20 atoms, 800 eV cutoff): 82 s (144 k-points) and 4.0 min (294 k-points) on 16 vCPUs (Intel Xeon).", "r²SCAN+rVV10 single point (20 atoms, 144 k-points): 37 s on 16 vCPUs (Intel Xeon).", "Together these used 96 vCPU-minutes."]}}